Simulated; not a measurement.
{"formula": "Sr3AgAu2", "space_group": "Cmmm", "property": "optical response and colour of a metal", "method": {"name": "r²SCAN", "program": "dft", "known_error": "In our tests on 21 metals, its reflectance near 633 nm missed the measured one by 4 percentage points in the median, but by 19 to 28 in copper, TiN and AuAl₂, and in an earlier test by 38 in VN."}, "notes": ["The spectrum is that of independent particles, without local fields or spin–orbit coupling. The free electrons' damping isn't calculated, but taken as 0.1 eV. The transitions between bands are smeared by 0.1 eV, and their lifetimes, which would smooth peaks and dips, are left out.", "A reflectance is a flat surface's at normal incidence, and the colour is that of its mirror reflection in daylight. They and ε are means over polarisations. The film is free-standing and has that mean ε, and the sunlight is AM1.5G. The sphere is far smaller than the wavelength, and a value for a range is a mean over photon energy. The dip is the lowest clear local minimum from 390 to 750 nm, and its place is only rough.", "r²SCAN puts the filled d bands of Au too high, so any transitions from them begin too low, in a true metal by some tenths of an eV.", "The lowest plasmon is taken as the first energy at which ε₁ rises through zero with an ε₂ under 2, or under 5 if that zero is sharp. The strongest peak of energy loss can lie far higher. Over 8 eV ε₁ often grazes zero, so the plasmon can be many eV wide, and another zero could have counted. Its energy hasn't been tested against measurement."], "structure": {"cell": {"a": 5.41, "b": 16.252, "c": 3.842}, "sites": [["Sr", "2a", 0, 0, 0], ["Sr", "4i", 0, 0.3291, 0], ["Ag", "2c", 0.5, 0, 0.5], ["Au", "4j", 0, 0.1621, 0.5]], "relaxed_in": "r²SCAN", "starting_structure": "a calculated one from the Alexandria database"}, "values": {"unscreened_plasma_energy_of_free_electrons_eV": 5.59, "least_unscreened_plasma_energy_over_polarisations_eV": 5.45, "polarisation_of_plasmon_and_onset": "none, as they are those of the mean ε", "lowest_plasmon_eV": 9.63, "interband_onset_eV": null, "reflectance_percent": {"450 nm": 39, "550 nm": 42, "633 nm": 40, "650 nm": 41}, "permittivity_at_633_nm": {"ε1": -1.2, "ε2": 6.6}, "dip_in_reflectance": {"wavelength_nm": 610, "reflectance_percent": 39}, "interband_ε2": {"0.5 eV": 12, "0.75 eV": 4.1, "1 eV": 4.0, "1.25 eV": 4.4, "1.5 eV": 4.4, "2 eV": 6.4, "3 eV": 5.7, "5 eV": 4.7}, "plasmonic_quality_−ε1/ε2_at_633_nm": 0.18, "colour_CIELAB": {"L*": 70, "a*": -4, "b*": 2, "C*": 5}, "sunlight_absorbed_by_an_opaque_piece_percent": 39, "daylight_through_a_10_nm_film_percent": 49, "width_of_hyperbolic_range_eV": 0.0, "absorption_of_a_small_sphere_in_water_um2_per_um3": {"400 to 700 nm": 35, "700 to 1350 nm": 13}, "mean_interband_ε2_from_800_to_2500_nm": 4.8}, "ground_state": {"method": "r²SCAN", "program": "dft", "energy_above_hull_meV_per_atom": 61, "magnetic_order": "none"}, "notes_on_the_results": {"notes": ["The free electrons' plasma energy is 5.59 eV (5.8 along a, 5.5 along b and 5.6 along c). The mean ε₁ first rises through zero at 4.04 eV, but with an ε₂ of 3.5 that is too damped to count as a plasmon. With such a loss a zero counts only if its width is under a fifth of its energy, and this one's width is 1.82 eV. The lowest zero that is sharp, or has little loss, is the plasmon at 9.63 eV. By axis, the lowest plasmons are: 6.79 eV (a zero at 2.04 eV is too damped) along a, none under 8 eV (a zero at 3.96 eV is too damped) along b and none under 8 eV (a zero at 2.87 eV is too damped) along c.", "Up to 8 eV, the mean ε₂ of the transitions between bands has local peaks of 7.7 at 2.3 eV and 4.9 at 5.1 eV. It is already over 1 at 0.3 eV, the lowest energy that is looked at, so no onset is given. A clear window, in which it stays under 1 just above the plasmon, is looked for only where the plasmon lies under 5 eV.", "At 633 nm, depending on the polarisation, it reflects 37% along a, 41% along b and 42% along c, a contrast of 5 points.", "Between 0.5 and 5 eV, a small sphere of it in water absorbs with its most prominent peak at 3.81 eV, where its cross-section for each volume is 71 μm² per μm³ and ε is −0.93 + 3.7i for the polarisation that absorbs most. The sphere's plasmon needs ε₁ near −3.5 and a small ε₂.", "From 2.87 eV to 3.39 eV, ε₁ is negative for one polarisation and positive for another, and that is the widest of several such stretches. But to count as hyperbolic it has to be larger in size than ε₂ in both, and no such range is 0.05 eV wide. Within that stretch it comes nearest at 3.11 eV, where ε is −1.5 + 6.3i along a, −1.3 + 5.6i along b and 1.3 + 5.5i along c."]}, "run_times": {"this_property": ["r²SCAN single point with independent-particle optics (6 atoms, 336 k-points, 168-point k-mesh for the optics, 108 bands, k·p interpolation between the k-points): 66 s on 4 vCPUs (AMD EPYC)."]}}